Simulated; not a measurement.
{"material": "amorphous Si₉₁Ca₉ oxynitride with 29% N", "nominal_atomic_percent": {"Ca": 3.37, "N": 18.13, "O": 44.39, "Si": 34.11}, "how_its_cells_were_made": "The learned potential PET-MAD-S 1.6 cooled 6 melts of about 99 atoms (starting temperature 3700 to 4300 K) at 81 to 95 K/ps, with its pressure corrected to DFT's, to 45% of their starting temperature, and then to 300 K in a few ps. VASP, in r²SCAN+rVV10 without spin, then relaxed each glass's atoms and volume at 0 K. Springs kept the hot anions from pairing. So fast a quench leaves more disorder than a real glass has, and the composition may really crystallise or unmix.", "cells": 6, "density": {"method": "The volume that VASP's r²SCAN+rVV10 gave after the learned potential's quench.", "known_error": "It was 4% from the measured density (root mean square) in 45 oxide glasses and dense films.", "g_per_cm3": 2.58}, "thermal_conductivity": {"method": "Calculated by the harmonic theory of Allen and Feldman, in r²SCAN+rVV10 without spin, by our plane-wave PAW DFT code. That relaxed each cell's atoms again at its volume, to 0.003 eV/Å, and found its force constants by perturbation theory, at 500 eV and Γ. They were interpolated to 4×4×4 wavevectors, with the long-ranged forces of the Born charges. A mode's diffusivity sums its couplings to the others by the heat flux, and we gave that sum's delta function a Gaussian's standard deviation of 1.5 to 1.6 meV, which is four spacings of the lower half of the modes. The modes have Bose–Einstein statistics, and the structure is frozen at every temperature. Anharmonicity, the long free paths of sound waves, any electrons' heat and a film's interfaces are left out.", "known_error": "It usually reads low, and it failed its check on films. For about 55 bulk oxide glasses at room temperature, it gave a median 0.8 of the measured value, and 0.65 to 1.1 for eight in ten. About a quarter of those were measured as diffusivities, which we multiplied by our own heat capacities. For 19 oxide and nitride films the median was 0.8 too, but that range was 0.5 to 1.6, and it predicted the changes between one laboratory's films no better than assuming none. In–Zn and In–Ga–Zn oxides read 0.45 to 0.75, and no oxide of Hf or Zr could be checked. Other temperatures are nearly unchecked, and the cold values can be much lower still, as Si₃N₄'s was at 100 K.", "numerical_tests": "In tests on three to fourteen oxide cells each, other k-points, a higher cutoff or HSE06 moved the value at 300 K by under 2%. Twice the atoms moved Al₂O₃'s by 2%, and SiO₂'s by −1 ± 8%. VASP's force constants, with our own sum, agreed within 3% in two cells.", "at_300_k_w_per_m_k": 1.0, "its_standard_error_over_the_cells": 0.03, "by_cell_at_300_k_w_per_m_k": {"1": 1.05, "2": 0.967, "3": 0.888, "4": 0.961, "5": 1.01, "6": 1.13}, "thermal_diffusivity_at_300_k_mm2_per_s": 0.541, "by_temperature_w_per_m_k": {"100 K": 0.445, "150 K": 0.655, "200 K": 0.807, "250 K": 0.918, "300 K": 1.0, "400 K": 1.12, "500 K": 1.19, "600 K": 1.23}}, "minimum_thermal_conductivity": {"method": "Cahill and Pohl's formula, for comparison, with the speeds of sound from Voigt's averages of VASP's r²SCAN+rVV10 elastic constants. For those a learned potential proposed how the ions follow a strain.", "known_error": "For about 75 oxides and nitrides, the value at 300 K was a median 1.0 times the measured one, and 0.7 to 1.6 for eight in ten. Such cells' Young's moduli average about a fifth under the measured ones, so the speeds are probably a tenth low.", "longitudinal_and_transverse_speeds_km_per_s": [7.26, 4.18], "at_300_k_w_per_m_k": 1.2, "at_high_temperature_w_per_m_k": 1.6}, "thermodynamics": {"method": "Our harmonic sums over the same r²SCAN+rVV10 modes of our DFT code, at constant volume.", "known_error": "They weren't checked against measurements. They leave out anharmonicity, expansion, the glass transition and the configurational entropy.", "heat_capacity_j_per_g_k": {"100 K": 0.233, "150 K": 0.384, "200 K": 0.513, "250 K": 0.623, "300 K": 0.716, "400 K": 0.857, "500 K": 0.951, "600 K": 1.02}, "vibrational_entropy_at_300_k_j_per_k_and_mole_of_atoms": 13.1, "zero_point_energy_mev_per_atom": 104.0}, "vibrations": {"method": "Our sums over the same harmonic r²SCAN+rVV10 modes and Allen–Feldman diffusivities of our DFT code, with the cells pooled. A participation ratio is 1 where all atoms share a mode's energy equally.", "known_error": "They weren't checked against measurements. In four cells of various glasses, VASP's wavenumbers agreed within about 5 cm⁻¹ (root mean square). So small a cell describes the lowest band poorly, and overstates a localised mode's participation ratio.", "columns": ["per cent of the modes", "their mean diffusivity in mm²/s", "per cent of the conductivity at 300 K", "their mean participation ratio at Γ", "per cent of the infrared intensity at Γ, by the Born charges of every cell"], "by_wavenumber_per_cm": {"0 to 100": [3.9, 1.032, 12.5, 0.3, 0.2], "100 to 200": [11.3, 0.75, 25.3, 0.42, 0.8], "200 to 300": [12.3, 0.653, 22.3, 0.46, 1.5], "300 to 400": [13.2, 0.53, 17.4, 0.49, 3.9], "400 to 500": [11.9, 0.401, 10.4, 0.46, 8.7], "500 to 600": [6.4, 0.319, 3.7, 0.41, 4.2], "600 to 700": [5.9, 0.337, 2.9, 0.33, 4.2], "700 to 800": [7.7, 0.249, 2.3, 0.3, 6.9], "800 to 900": [6.4, 0.154, 0.9, 0.19, 14.3], "900 to 1000": [6.5, 0.173, 0.8, 0.16, 21.7], "1000 to 1100": [7.1, 0.219, 0.8, 0.19, 20.6], "1100 to 1200": [5.3, 0.244, 0.5, 0.15, 9.4], "1200 to 1300": [1.8, 0.177, 0.1, 0.06, 3.0], "1300 to 1400": [0.2, 0.025, 0.0, 0.02, 0.4]}}, "dielectric_response": {"method": "Perturbation theory in r²SCAN+rVV10 by our DFT code, on a shifted 2×2×2 mesh, with the ions' part from the harmonic modes at Γ. One soft mode can dominate that part in a cell, so these are medians over every cell.", "known_error": "These weren't themselves checked against measurements. In 356 oxide cells both constants were a median 2% above those of a method in VASP, whose static constant erred by about 25% against measured oxides. That one was 1.6 to 1.8 times too high for five of nine films with much La or Zr, and only 0.4 to 0.6 of the four highest measured constants, those of Nb₂O₅, SrTa₂O₆, LaLuO₃ and a bismuth borate.", "electronic_dielectric_constant": 2.72, "static_dielectric_constant": 6.01, "mean_born_charges_e": {"Ca": 2.36, "N": -2.06, "O": -1.77, "Si": 3.17}}, "run_times": ["r²SCAN+rVV10 relaxation, perturbation theory with a field and Allen–Feldman sums in our DFT code, 6 runs (98 to 101 atoms): 387 to 447 s each on 16 vCPUs (AMD EPYC, Intel Xeon)."]}